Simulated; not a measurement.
{"formula": "TlHgVO5", "space_group": "C2/c", "property": "spin–orbit splittings at the band edges", "method": {"name": "r²SCAN with spin–orbit coupling", "program": "dft", "known_error": "In our tests on 11 semiconductors with no atom heavier than tellurium, r²SCAN's split-off energies were typically 5% under the measured ones (in Carrier and Wei, arXiv:cond-mat/0403409), while its gaps are usually too narrow, and its spin splittings have had only one test against measurement (Sakano et al., arXiv:1205.3005)."}, "notes": ["The bands, and so the gap, were made self-consistent with spin–orbit coupling, with no atom moved.", "The crystal has an inversion, which with time reversal keeps every level twofold, so no band's spins are split.", "Coordinates of k are in the reciprocal axes of the conventional cell.", "The remaining notes are on the crystal's structure and ground state.", "The gap in r²SCAN is typically 20 to 30% too narrow, by our tests."], "caution": "The crystal's structure or ground state is in some doubt; see the notes after the results.", "values": {"r²SCAN_gap_without_the_coupling_eV": 1.49, "r²SCAN_gap_with_the_coupling_eV": 1.47, "valence_top_at": "zone-boundary point k = (0, 1, 0)", "conduction_bottom_at": "Γ", "valence_spin_splitting_meV": 0, "valence_spin_splitting_coefficient_α_eV_Å": 0, "conduction_spin_splitting_meV": 0, "conduction_spin_splitting_coefficient_α_eV_Å": 0}, "structure": {"cell": {"a": 7.517, "b": 9.014, "c": 7.619, "beta": 113.47}, "sites": [["Tl", "4a", 0, 0, 0], ["Hg", "4e", 0, 0.3331, 0.25], ["V", "4e", 0, 0.6606, 0.25], ["O", "4e", 0, 0.1039, 0.25], ["O", "8f", 0.1009, 0.2291, 0.6342], ["O", "8f", 0.1719, 0.4555, 0.9122]], "relaxed_in": "r²SCAN", "starting_structure": "a calculated one from the Alexandria database"}, "ground_state": {"method": "r²SCAN", "program": "dft", "energy_above_hull_meV_per_atom": 37, "magnetic_order": "none"}, "notes_on_the_results": {"notes": ["Without the coupling, neither edge is a threefold level that lies clear of the other bands, so no split-off energy is given.", "The remaining notes are on the crystal's structure and ground state.", "The crystal's relaxation moved far from the starting structure."]}, "run_times": {"this_property": ["r²SCAN+SOC single point with band energies (16 atoms, 45 k-points, with a search for the band edges over many further k-points): 13 s on 16 vCPUs (Intel Xeon)."]}}